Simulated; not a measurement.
{"formula": "Y2NICl2", "space_group": "C2/m", "property": "spin–orbit splittings at the band edges", "method": {"name": "r²SCAN with spin–orbit coupling", "program": "dft", "known_error": "In our tests on 11 semiconductors with no atom heavier than tellurium, r²SCAN's split-off energies were typically 5% under the measured ones (in Carrier and Wei, arXiv:cond-mat/0403409), while its gaps are usually too narrow, and its spin splittings have had only one test against measurement (Sakano et al., arXiv:1205.3005)."}, "notes": ["The bands, and so the gap, were made self-consistent with spin–orbit coupling, with no atom moved.", "The crystal has an inversion, which with time reversal keeps every level twofold, so no band's spins are split.", "Coordinates of k are in the reciprocal axes of the conventional cell.", "The remaining notes are on the crystal's structure and ground state.", "The gap of a halide in r²SCAN+rVV10 is typically 25 to 35% too narrow, by our tests."], "caution": "The crystal's structure or ground state is in some doubt; see the notes after the results.", "values": {"r²SCAN_gap_without_the_coupling_eV": 2.22, "r²SCAN_gap_with_the_coupling_eV": 2.19, "valence_top_at": "zone-boundary point k = (0, 0, 0.5)", "conduction_bottom_at": "Γ", "valence_spin_splitting_meV": 0, "valence_spin_splitting_coefficient_α_eV_Å": 0, "conduction_spin_splitting_meV": 0, "conduction_spin_splitting_coefficient_α_eV_Å": 0}, "structure": {"cell": {"a": 19.086, "b": 3.854, "c": 12.171, "beta": 133.01}, "sites": [["Y", "4i", 0.0798, 0, 0.1875], ["Y", "4i", 0.3576, 0, 0.0039], ["N", "4i", 0.0805, 0, 0.0061], ["I", "4i", 0.2472, 0, 0.6525], ["Cl", "4i", 0.1648, 0, 0.8469], ["Cl", "4i", 0.4632, 0, 0.7079]], "relaxed_in": "r²SCAN+rVV10", "starting_structure": "a calculated one, made by putting other elements into a structure from the Materials Project or the Crystallography Open Database and relaxing it with the learned potential PET-OMat"}, "ground_state": {"method": "r²SCAN+rVV10", "program": "dft", "energy_above_hull_meV_per_atom": 41, "magnetic_order": "none"}, "notes_on_the_results": {"notes": ["Without the coupling, neither edge is a threefold level that lies clear of the other bands, so no split-off energy is given.", "The remaining notes are on the crystal's structure and ground state.", "The crystal's relaxation moved far from the starting structure."]}, "run_times": {"this_property": ["r²SCAN single point, 2 runs (12 atoms): 8 s (36 k-points) and 28 s (120 k-points) on 4 vCPUs (Intel Xeon).", "r²SCAN single point with band energies (12 atoms, 36 k-points, bands at 61 k-points): 7 s on 16 vCPUs (Intel Xeon).", "r²SCAN single point with band energies (12 atoms, 36 k-points, bands at 18 k-points): 11 s on 4 vCPUs (Intel Xeon).", "r²SCAN+SOC single point with band energies (12 atoms, 36 k-points, with a search for the band edges over many further k-points): 10 s on 16 vCPUs (Intel Xeon).", "Together these used 7.7 vCPU-minutes."]}}